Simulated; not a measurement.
{"formula": "Ba3B6O11(OH)2", "space_group": "Pc", "property": "refractive index and optical absorption", "method": {"name": "r²SCAN by independent particles, moved to HSE06's gap, without excitons, local fields, phonons or spin–orbit coupling", "program": "dft", "known_error": "In our tests on 54 crystals with direct gaps over 1.2 eV, it missed the refractive index measured below the gap by 3% on average, while Abbe numbers were about a quarter too high, and absorption near the edge was often only half the measured."}, "notes": ["The onsets share the error of HSE06's gap. In our tests on 19 crystals other than halides to which it gave over 6 eV, HSE06 missed the measured gap, mostly an edge of absorption, by 0.65 eV on average, and was usually too narrow.", "The remaining notes are on the crystal's structure and ground state.", "The gap in r²SCAN is typically 20 to 30% too narrow, by our tests."], "structure": {"cell": {"a": 6.97, "b": 7.031, "c": 11.327, "beta": 90.2}, "sites": [["Ba", "2a", 0, 0.1451, 0], ["Ba", "2a", 0.2991, 0.2489, 0.673], ["Ba", "2a", 0.6217, 0.2318, 0.2899], ["H", "2a", 0.6217, 0.0653, 0.5855], ["H", "2a", 0.8641, 0.3762, 0.8223], ["B", "2a", 0.1699, 0.2573, 0.2894], ["B", "2a", 0.3118, 0.4958, 0.9304], ["B", "2a", 0.4893, 0.185, 0.9715], ["B", "2a", 0.6519, 0.4942, 0.0293], ["B", "2a", 0.8049, 0.2598, 0.6633], ["B", "2a", 0.9773, 0.3542, 0.4713], ["O", "2a", 0.0181, 0.2283, 0.3667], ["O", "2a", 0.1398, 0.4782, 0.5], ["O", "2a", 0.2106, 0.1375, 0.2011], ["O", "2a", 0.2852, 0.4189, 0.3098], ["O", "2a", 0.346, 0.2884, 0.9129], ["O", "2a", 0.4758, 0.4167, 0.4868], ["O", "2a", 0.494, 0.0041, 0.4645], ["O", "2a", 0.6261, 0.2838, 0.0374], ["O", "2a", 0.6713, 0.0932, 0.6664], ["O", "2a", 0.702, 0.4391, 0.6474], ["O", "2a", 0.8082, 0.4692, 0.4442], ["O", "2a", 0.9079, 0.2651, 0.7778], ["O", "2a", 0.9426, 0.2223, 0.5685]], "relaxed_in": "r²SCAN", "starting_structure": "a measured one from the Crystallography Open Database"}, "values": {"refractive_index_at_long_wavelengths": 1.66, "electronic_permittivity": 2.76, "refractive_index_at_589_nm": 1.67, "refractive_index_at_589_nm_by_polarisation": {"at 45° from c": 1.67, "along b": 1.68, "at 45° from a": 1.68}, "birefringence_at_long_wavelengths": 0.012, "birefringence_at_589_nm": 0.012, "abbe_number": 73, "onset_of_direct_absorption_at_1_per_μm_eV": 7.08, "onset_above_band_gap_eV": 0.47, "onset_of_direct_absorption_at_10_per_μm_eV": 7.76, "direct_absorption_at_589_nm_per_μm": 0, "efficiency_of_an_ideal_solar_cell_0.5_μm_thick_by_direct_absorption_percent": 0.0}, "ground_state": {"method": "r²SCAN", "program": "dft", "energy_above_hull_meV_per_atom": 0, "magnetic_order": "none"}, "notes_on_the_results": {"notes": ["Every transition is moved up by 1.15 eV, which makes the least direct gap 6.61 eV, as in HSE06. That is also its band gap.", "The transition across r²SCAN's least direct gap, at Γ, is weak: its Kane energy 2|p|²/m is 0.03 eV, as a mean over polarisations. The first transition at that point whose mean Kane energy is 1 eV or more lies 1.03 eV higher.", "Direct absorption that is under 1 per μm, but can still matter in a thick piece, begins at the least direct gap of 6.61 eV.", "Some polarisation reaches 1 per μm at 7.01 eV, and at 7.15 eV all of them do, a spread of 0.14 eV. The first polarisation lies along b and the last at 20° from c, 90° apart.", "Up to 14 eV, the mean ε₂, smoothed, has a peak of 2.9 at 10.7 eV."]}, "run_times": {"this_property": ["HSE06 single point with band energies (48 atoms, 12 k-points, bands at 6 k-points): 81 s on 16 vCPUs (AMD EPYC).", "r²SCAN single point with independent-particle optics, 2 runs (48 atoms, 36 k-points): 38 s (1 k-point for the optics, 113 empty bands) and 11 min (157 empty bands) on 16 vCPUs (AMD EPYC).", "Together these used 3.4 vCPU-hours."]}}